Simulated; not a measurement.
{"formula": "Ca2Ge", "space_group": "Fm-3m", "property": "point defect", "of": {"defect": "La on Ca's site"}, "method": {"name": "r²SCAN supercell at one k-point, searched from several starting structures in PBEsol, corrected for its size, and set against HSE06's band edges", "program": "VASP 6.6.1, with our DFT code for the band edges and the permittivity, and pydefect 0.10.1 for the correction"}, "notes": ["Charges from +1 to −1 were calculated, in a supercell of 48 atoms whose images lie 12.4 Å apart. There, at one mean-value k-point, away from Γ, VASP relaxed ten defect structures with PBEsol, and then, with r²SCAN, the best at each charge that the defect held. A relaxation stops, often at its first step in the second functional, once it is predicted to gain under 4 meV more in the first or 8 meV in the second, and that gain is counted. One that runs out of steps may have up to 50 meV left. The size correction (after Kumagai and Oba) uses a static permittivity of 15.9.", "Only the nearest neighbours are listed, so longer bonds may be left out."], "caution": "Some of these results are doubtful; see the notes after them.", "structure": {"cell": {"a": 7.172}, "sites": [["Ca", "8c", 0.25, 0.25, 0.25], ["Ge", "4a", 0, 0, 0]], "relaxed_in": "r²SCAN", "starting_structure": "a calculated one from the Materials Project"}, "values": {"host_band_gap_eV": 1.03, "stable_charges": [1, 0], "transition_levels": [{"charges": "+1/0", "above_valence_band_eV": 1.01, "below_conduction_band_eV": 0.02, "kind": "shallow donor"}], "formation_energy_with_fermi_level_at_valence_band_top_eV": {"+1": -0.78, "0": 0.22}, "formation_energy_with_fermi_level_in_mid_gap_eV": -0.27, "growth_for_these_energies": {"favours_the_defect": "most", "chemical_potentials_from_elements_at_0_K_eV": {"La": -0.07, "Ca": 0.0}, "in_equilibrium_with": ["elemental Ca", "solid La₄Ge₃ (structure by analogy)"]}}, "ground_state": {"method": "r²SCAN", "program": "our DFT code", "energy_above_hull_meV_per_atom": 0, "magnetic_order": "none"}, "notes_on_the_results": {"notes": ["Aligned by the mean electrostatic potential, HSE06's valence-band top lies 0.20 eV below r²SCAN's, and its conduction-band bottom 0.02 eV above r²SCAN's, whose gap is 0.81 eV with the supercell's settings. Unless it is said below, a deep level stays put while those edges move, so its depth changes by that edge's shift.", "The level (+1/0) is shallow: no deeper state of its electron was found by a search that began in PBEsol, and a hydrogen-like model with a calculated band mass of 0.45 free-electron masses binds it by roughly 0.024 eV.", "At a charge of +1, it has 4 Ge at 3.07 Å and 6 Ca at 3.66 Å, where Ca had 4 Ge at 3.11 Å and 6 Ca at 3.59 Å.", "Where La has a partly filled d or f shell, its levels are less sure, since r²SCAN misplaces such a shell. At a charge of −1 the extra electrons spread widely from each of the search's usual starting structures that settled in PBEsol, whose conduction band lies too low. So four distorted starting structures were relaxed again at a k-point where that band lies 0.34 eV higher. None gave a settled structure with those electrons localised in the gap. A DX centre isn't ruled out.", "With the Fermi level less than 0.78 eV above the valence-band top its energy is below zero, so it would form until it had pushed the Fermi level back.", "The remaining notes are on the crystal's structure and ground state.", "At its size, the gap in r²SCAN is typically 20 to 40% too narrow, by our tests, and can be under half the real one."], "on_the_method": {"known_error": "Twenty donors' levels were 0.15 eV from measured ones on average, but the seven deeper than 0.1 eV were 0.4 off and the worst 1.4; formation energies were 0.5 eV off for Schottky and Frenkel pairs, nearly all in halides, and a like calculation of neutral oxygen vacancies was 0.8 eV off."}}, "run_times": {"this_property": ["Our DFT code, r²SCAN single point (3 atoms, 5×5×5 k-mesh): 4 s on 4 vCPUs (Intel Xeon).", "Our DFT code, HSE06 single point with band energies (3 atoms, 6×6×6 k-mesh, bands at 2 k-points): 12 s on 16 vCPUs (Intel Xeon).", "Our DFT code, r²SCAN single point with band energies (3 atoms, 6×6×6 k-mesh, bands at 4 k-points): 5 s on 4 vCPUs (Intel Xeon).", "Our DFT code, r²SCAN DFPT Γ-point phonons, permittivity and Born charges with their ground state (3 atoms, 6×6×6 k-mesh, further k-points of its own for the field's response): 25 s on 4 vCPUs (Intel Xeon).", "pydefect, finite-size charge corrections, 9 runs: 1 to 2 s each on 4 vCPUs, summing to 17 s.", "Its runs, timed or not, include those on the perfect crystal, and any on an element, but not those behind its hull of competing phases."]}}